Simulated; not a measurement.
{"formula": "La2Ni3IrAs4", "space_group": "P-4m2", "property": "magnetic ground state among collinear orders", "method": {"name": "r²SCAN", "program": "dft", "known_error": "On metals of V to Ni other than oxides and halides in our tests, it told rightly whether a magnet has a net moment or is an antiferromagnet in 82 of 96, made strong magnets' net moments 14% too large on average, and gave moments to 13 of 22 that have no magnetic order. Its competing phases and elements may have used any of our builds. Put on one zero, their energies agreed within 0.13 meV per atom in nine of ten, but about one magnetic run in fifty ended in another state."}, "notes": ["The moments are spins alone, and a site's is that within a sphere whose radius is about 0.4 of its atom's shortest bond.", "A label such as Ni1 counts that element's sites, in the structure's order.", "The values with spin–orbit coupling rest on a further run, with no atom moved and the spins started along c. All the others leave it out.", "The polarisation is averaged over about 0.1 eV.", "Moments that are too large can reverse the polarisation's sign, as they do in iron.", "In our tests r²SCAN made most magnetic metals' net moments too large, a few by over half. A weak moment can be several times too large, and even a large one may not be real."], "caution": "Some of these results are doubtful; see the notes after them.", "values": {"magnetic_order": "ferromagnetic", "kind_of_order_is_decided_in_this_method": false, "net_moment_μB_per_formula_unit": 1.25, "magnetisation_T": 0.083, "site_moments_μB": {"Ni1": 0.73, "Ir": 0.4, "As3": 0.04}, "spin_polarisation_at_fermi_level_percent": 18, "with_spin_orbit": {"sizes_of_spin_moments_μB": {"Ni": {"from": 0.01, "to": 0.68}, "Ir": 0.37}, "net_spin_moment_μB_per_formula_unit": 1.15}, "without_it_on_the_same_k_points": {"sizes_of_spin_moments_μB": {"Ni": {"from": 0.01, "to": 0.72}, "Ir": 0.39}, "net_spin_moment_μB_per_formula_unit": 1.22}, "list_of_orders": [{"order": "parallel spins", "energy_meV_per_magnetic_atom": 0}, {"order": "spins opposed in none of the Ir–Ni1 pairs at 3.00 Å, none of the Ni1–Ni1 pairs at 4.25 Å and all at 9.69 Å", "energy_meV_per_magnetic_atom": 2.7}, {"order": "spins opposed in 1/4 of the Ir–Ni1 pairs at 3.00 Å, half of the Ni1–Ni1 pairs at 4.25 Å and none at 9.69 Å (0.3 μB on Ir)", "energy_meV_per_magnetic_atom": 17.2}]}, "structure": {"cell": {"a": 4.257, "c": 9.651}, "sites": [["La", "2g", 0, 0.5, 0.2541], ["Ni", "1a", 0, 0, 0], ["Ni", "2g", 0, 0.5, 0.6124], ["Ir", "1b", 0.5, 0.5, 0], ["As", "1c", 0.5, 0.5, 0.5], ["As", "1d", 0, 0, 0.5], ["As", "2g", 0, 0.5, 0.8615]], "relaxed_in": "r²SCAN", "starting_structure": "a calculated one from the Alexandria database"}, "ground_state": {"method": "r²SCAN", "program": "dft", "energy_above_hull_meV_per_atom": 36}, "notes_on_the_results": {"notes": ["By their coarse meshes of k-points, the list's energies can be several meV off.", "The magnetic order is undecided, since the lowest states are too close to rank with confidence. One of them has opposed spins and no net moment, and the values are for another.", "This is the lowest state found from 11 collinear starts. The list's distances and energies, per magnetic atom, are from rougher runs with fewer k-points, on the structure relaxed from parallel spins. With the two compared states relaxed and with the full k-points, the best other state lies 1.6 meV per magnetic atom higher. The list leaves out further states, from +17.3 up. The atoms that count as magnetic here are 1/3 of the Ni and all of the Ir."]}}